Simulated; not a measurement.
{"formula": "AgSiBO4", "space_group": "I-4", "property": "dielectric response", "method": {"name": "r²SCAN perturbation theory, at 0 K", "program": "dft", "known_error": "In our tests against measurements, in r²SCAN, electronic permittivities under 5, in transition metals' compounds, were typically 10% off (4 crystals), and static ones under 20 were 4% off (85, mostly measured at room temperature)."}, "notes": ["The indices and the reflectance, at normal incidence, hold well below the gap and above the vibrations, and the polarisability is by Clausius and Mossotti's relation. A single permittivity is a mean over directions, and the single index and the reflectance follow from the mean electronic permittivity. The principal indices are listed lowest first, and the birefringence is their spread.", "Tensors have x along a and y in the plane of a and b, and a Born tensor is that of the atom at its site's listed position, with a row for each direction of the field.", "The listed frequencies are harmonic, at Γ and transverse, with each degenerate set given once. Stability away from Γ wasn't calculated.", "The static permittivity is for a cell that keeps its shape, so it leaves out any part from a piezoelectric strain.", "The remaining notes are on the crystal's structure and ground state.", "r²SCAN puts Cu's and Ag's filled d levels too high, so such a compound's gap is typically 0.8 to 1.5 eV too narrow, and can close."], "values": {"static_permittivity": 6.56, "electronic_permittivity": 3.02, "ionic_permittivity": 3.54, "refractive_index": 1.74, "principal_refractive_indices": [1.728, 1.744, 1.744], "birefringence": 0.016, "reflectance_below_the_gap": 0.073, "electronic_polarisability_Å3_per_formula_unit": 7.54, "static_permittivity_tensor": [[6.41, 0, 0], [0, 6.41, 0], [0, 0, 6.87]], "electronic_permittivity_tensor": [[3.04, 0, 0], [0, 3.04, 0], [0, 0, 2.99]], "born_charges_e": [{"site": "Ag", "mean": 1.33, "tensor": [[1.37, 0.03, 0], [-0.03, 1.37, 0], [0, 0, 1.24]]}, {"site": "Si", "mean": 3.43, "tensor": [[3.53, -0.09, 0], [0.09, 3.53, 0], [0, 0, 3.22]]}, {"site": "B", "mean": 2.76, "tensor": [[2.72, 0.09, 0], [-0.09, 2.72, 0], [0, 0, 2.84]]}, {"site": "O", "mean": -1.88, "tensor": [[-1.47, -0.14, -0.2], [-0.12, -2.35, 0.74], [-0.14, 0.72, -1.82]]}], "infrared_active_frequencies_cm-1": [116, 125, 229, 495, 526, 558, 842, 858, 948, 967], "permittivity_that_each_adds": [0.5, 0.73, 0.09, 0.38, 0.04, 0.65, 0.06, 0.17, 0.32, 0.61], "other_optical_frequencies_cm-1": [391, 431, 1057], "highest_polar_longitudinal_frequency_cm-1": 1137}, "structure": {"cell": {"a": 4.757, "c": 6.935}, "sites": [["Ag", "2a", 0, 0, 0], ["Si", "2b", 0, 0, 0.5], ["B", "2c", 0, 0.5, 0.25], ["O", "8g", 0.1022, 0.2649, 0.3692]], "relaxed_in": "r²SCAN", "starting_structure": "a calculated one from the Alexandria database"}, "ground_state": {"method": "r²SCAN", "program": "dft", "energy_above_hull_meV_per_atom": 40, "magnetic_order": "none"}, "notes_on_the_results": {"notes": ["Of the 3.54 that the ions add to the mean permittivity, 0.73 comes from the vibration at 125 cm⁻¹ (kinetic energy 53% O and 36% Ag), 0.65 from that at 558 cm⁻¹ (60% O and 34% Si) and 0.61 from that at 967 cm⁻¹ (72% O, 17% Si and 11% B). The lowest vibration that adds 0.1 or more is at 116 cm⁻¹ (49% Ag, 32% O and 15% Si), and adds 0.50. The polar vibrations' mean frequency, weighted by what each adds and taken over inverse squares, is 198 cm⁻¹.", "The lowest optical vibration's kinetic energy is 49% Ag, 32% O and 15% Si, and the highest one's 100% O."]}, "run_times": {"this_property": ["r²SCAN DFPT Γ-point phonons, permittivity and Born charges with their ground state (7 atoms, 5×5×5 k-mesh, further k-points of its own for the field's response): 20 s on 16 vCPUs (Intel Xeon)."]}}